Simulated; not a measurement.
{"material": "amorphous Al₂O₃", "defect": "interstitial B", "method": "These results are calculated by density functional theory, in the hybrid HSE06 unless a key names another functional. The film is modelled by 6 periodic cells, with no surface, which were chosen from 8 for a low energy and a wide gap. First the learned potential PET-MAD-S 1.6 quenched them from the melt at about 60 K/ps, with springs to keep hot anions from pairing. r²SCAN then aged each by keeping whichever of over 100 local disturbances lowered it, and r²SCAN+rVV10 relaxed it to zero stress. Plain r²SCAN then relaxed its atoms once more. Each site is a random hollow of a cell. The film only relaxes about the defect, and isn't melted or annealed with it, so an impurity that was there during growth may be bonded otherwise. The search can move the defect by a bond or more, and to another place at each charge. Our plane-wave PAW DFT code relaxed each charge at fixed volume and spin, first in r²SCAN (500 eV) from distorted starts and from the neighbouring charges' structures, and then in HSE06 (450 eV) from the best of those, at the k-point (¼, ¼, ¼), with Γ too for the band edges. Spin–orbit coupling and zero-point motion are left out. Charged cells have Kumagai and Oba's correction, and vertical levels that of Gake et al., both in our own code, with the film's dielectric constants from perturbation theory in r²SCAN, at Γ in one to three of its cells.", "known_error": "In our tests, mostly on vacancies, H and main-group guests in oxides and nitrides, a site's thermodynamic level in HSE06 moved by 0.05 eV in VASP at the same structures (root mean square), by 0.2 in a cell four times as large, and by 0.2 with 60% more starts, which moved a mean of six sites by 0.1. Most hardly moved, and a few by 1 eV or more. Those starts moved HSE06's vertical levels by 0.4 eV, and formation energies in both HSE06 and r²SCAN by 0.2, apart from two sites in Si₃N₄. Where we compared them, HSE06's gaps of such cells lay from about 1.5 eV under measured ones (SiO₂ and AlN) to about 1 over (Nb₂O₅), so whether a level near an edge is in a real film's gap isn't settled.", "check_against_measurements": "In HSE06, eleven vertical levels in amorphous oxides were 0.9 eV from measured absorption, photoemission and detrapping energies (root mean square), which misses our bar of 0.6, though an absorption also has the attraction that these leave out. The error in a change was 1.2 eV, against 2.1 for predicting none. HSE06's thermodynamic levels in two silicate glasses failed against redox potentials in melts: under 80% of pairs were in order, and changes were worse than predicting none. A melt compensates each charge and these cells don't, and the errors follow the defect's charge, by about 1 eV for each unit.", "definitions": "A level is the Fermi level at which two relaxed charges are equal in energy, whatever barrier lies between them. A vertical level keeps the atoms of its first charge, and has no attraction between electron and hole. Each method's edges are its own highest filled and lowest empty levels of the same cell with nothing added. They can be tail states, and they and the film's own traps can lie on the miscoordinated atoms that a fast quench leaves. U is the level at which a charge gains an electron less that at which it loses one. It is given only at sites where every carrier is on or beside the defect, and the spin on the B changes in both steps with no bond between anions made or broken, so its mean needn't be the difference of the mean levels. A carrier counts as spread if under about half of it lies in a sphere of 15 atoms' volume. So small a cell can't hold a shallow, hydrogen-like state. A state with no unpaired electron is spin-restricted. Each method has its own state of each charge, which is the lowest that it found, except that one with a spread carrier has to be 0.7 eV lower to count, and one with a carrier trapped elsewhere 0.5 eV. Charges that weren't tried can be lower, as the film itself can trap further carriers. A bond is any contact within 0.45 Å of the covalent radii's sum that no third atom bridges at over 80°. Formation energies have the Fermi level at the method's own valence edge, and exchange atoms with α-rhombohedral B. They leave out what the glass itself gained, where undoing the defect shows a gain. If the B held all the change, its formal valence would be the charge. An atom's spin or share is that in its Voronoi cell.", "charges_tried": ["+3", "+2", "+1"], "site": "5 of 6", "place_angstrom": [0.81, 5.45, 8.85], "the_host_cells_atoms_by_number_of_bonds_in_r2scan": {"Al": {"4": 24, "5": 18, "6": 2}, "O": {"2": 4, "3": 58, "4": 4}}, "structure_before_relaxing_made_from_the_r2scan_host": {"lattice_angstrom": [[10.76, 0.053, -0.124], [0.053, 10.451, 0.085], [-0.123, 0.085, 10.452]], "positions_angstrom": {"Al1": [5.57, 2.21, 2.63], "Al2": [6.56, 7.58, 10.44], "Al3": [8.26, 2.24, 7.97], "Al4": [1.29, 0.27, 4.81], "Al5": [3.82, 8.8, 1.04], "Al6": [1.55, 2.89, 6.32], "Al7": [9.18, 9.46, 0.87], "Al8": [4.74, 8.93, 8.48], "Al9": [1.46, 7.59, 5.53], "Al10": [5.71, 5.03, 8.74], "Al11": [4.79, 2.95, 6.31], "Al12": [0.52, 2.79, 3.82], "Al13": [7.01, 4.79, 1.19], "Al14": [9.42, 7.19, 7.05], "Al15": [5.37, 8.27, 4.06], "Al16": [2.75, 3.85, 2.06], "Al17": [10.48, 10.25, 8.64], "Al18": [10.44, 5.08, 5.86], "Al19": [2.83, 6.94, 2.74], "Al20": [4.54, 10.47, 5.92], "Al21": [7.46, 10.22, 8.78], "Al22": [10.41, 4.63, 1.31], "Al23": [8.62, 9.51, 6.16], "Al24": [3.4, 6.16, 10.21], "Al25": [3.14, 4.82, 4.74], "Al26": [3.12, 3.59, 9.37], "Al27": [5.78, 2.25, 10.0], "Al28": [2.93, 1.21, 8.31], "Al29": [8.92, 5.18, 9.27], "Al30": [6.13, 7.31, 6.44], "Al31": [8.54, 0.95, 3.16], "Al32": [6.01, 5.14, 3.85], "Al33": [3.06, 6.56, 7.48], "Al34": [6.32, 10.14, 1.97], "Al35": [1.05, 0.19, 1.58], "Al36": [1.97, 8.87, 8.66], "Al37": [7.49, 4.44, 6.65], "Al38": [0.41, 7.01, 9.93], "Al39": [7.26, 1.35, 5.45], "Al40": [3.32, 0.72, 3.01], "Al41": [8.61, 3.69, 3.66], "Al42": [7.81, 7.52, 2.64], "Al43": [0.09, 2.44, 9.64], "Al44": [0.0, 8.19, 3.4], "O45": [5.49, 1.46, 5.67], "O46": [1.37, 1.04, 3.14], "O47": [6.76, 8.82, 3.2], "O48": [6.01, 1.39, 1.1], "O49": [0.59, 1.65, 5.54], "O50": [2.71, 6.13, 5.79], "O51": [1.42, 7.17, 3.69], "O52": [3.29, 5.27, 3.04], "O53": [8.05, 2.66, 6.27], "O54": [7.42, 4.56, 4.71], "O55": [8.45, 0.11, 4.7], "O56": [7.04, 1.45, 9.08], "O57": [8.14, 3.91, 8.41], "O58": [0.55, 8.76, 9.71], "O59": [2.18, 8.19, 7.05], "O60": [5.66, 6.67, 4.78], "O61": [8.12, 8.06, 0.96], "O62": [2.06, 6.72, 9.09], "O63": [5.58, 8.93, 0.88], "O64": [3.78, 5.03, 8.49], "O65": [10.69, 9.37, 1.88], "O66": [9.83, 6.63, 8.74], "O67": [9.94, 9.14, 7.24], "O68": [5.09, 0.41, 3.1], "O69": [5.96, 3.98, 10.24], "O70": [1.73, 2.61, 9.02], "O71": [7.2, 2.04, 3.66], "O72": [0.63, 9.15, 4.82], "O73": [3.06, 0.19, 4.79], "O74": [4.6, 7.49, 7.51], "O75": [3.69, 2.42, 2.53], "O76": [8.96, 9.92, 9.63], "O77": [0.31, 1.04, 0.32], "O78": [3.44, 9.02, 9.66], "O79": [9.87, 1.58, 8.32], "O80": [6.56, 5.89, 7.41], "O81": [1.49, 0.12, 8.21], "O82": [6.68, 6.2, 2.35], "O83": [2.82, 10.17, 1.64], "O84": [3.09, 4.43, 0.42], "O85": [3.17, 2.38, 6.88], "O86": [5.46, 9.03, 5.64], "O87": [3.96, 8.22, 3.06], "O88": [7.87, 7.94, 6.38], "O89": [8.11, 0.08, 1.75], "O90": [8.69, 4.37, 1.95], "O91": [10.12, 4.03, 10.1], "O92": [0.2, 6.18, 1.0], "O93": [7.58, 5.92, 10.23], "O94": [5.14, 6.53, 10.01], "O95": [4.21, 10.43, 7.67], "O96": [2.98, 7.2, 1.03], "O97": [8.94, 5.47, 6.64], "O98": [10.19, 4.22, 4.36], "O99": [4.72, 4.14, 5.0], "O100": [0.75, 4.2, 7.04], "O101": [7.59, 0.22, 7.0], "O102": [0.03, 6.78, 6.06], "O103": [9.26, 7.51, 3.5], "O104": [5.93, 3.94, 2.46], "O105": [5.82, 3.59, 7.51], "O106": [4.11, 2.1, 9.4], "O107": [0.99, 3.67, 2.22], "O108": [6.44, 8.82, 8.99], "O109": [2.01, 3.51, 4.68], "O110": [9.7, 2.19, 3.15], "B111": [0.81, 5.45, 8.85]}}, "gap_in_hse06_ev": 5.31, "gap_in_r2scan_ev": 4.22, "levels": [{"charges": "+3/+2", "above_valence_edge_in_hse06_ev": 4.64, "below_conduction_edge_in_hse06_ev": 0.67, "above_valence_edge_in_r2scan_ev": 3.58}, {"charges": "+2/+1", "above_valence_edge_in_hse06_ev": 3.36, "below_conduction_edge_in_hse06_ev": 1.95, "above_valence_edge_in_r2scan_ev": 2.54}, {"charges": "+3/+1", "above_valence_edge_in_hse06_ev": 4.0, "below_conduction_edge_in_hse06_ev": 1.31, "above_valence_edge_in_r2scan_ev": 3.06}], "vertical_levels": [{"from_charge": "+2", "to_charge": "+3", "above_valence_edge_in_hse06_ev": 0.83, "below_conduction_edge_in_hse06_ev": 4.49}], "u_by_charge_in_hse06_ev": {"+2": -1.28}, "states_in_hse06": [{"charge": "+3", "unpaired_electrons": 0, "lowest_of_the_charges_tried_at_fermi_levels": "below 4.00 eV", "formation_energy_in_r2scan_ev": -6.07, "correction_included_in_hse06_ev": 2.21, "bonds_of_the_added_B": "O at 1.32, O at 1.38, O at 1.44 Å", "unpaired_electrons_tried_in_either_method": [0], "starts": {"HSE06": 1, "r²SCAN": 13}, "largest_force_ev_per_angstrom": 0.019, "relaxed_positions_of_atoms_that_moved_over_0.15_angstrom": {"Al6": [1.38, 2.94, 6.39], "Al14": [9.56, 7.41, 7.12], "Al17": [10.51, 10.28, 8.79], "Al18": [9.67, 5.87, 4.72], "Al22": [10.34, 4.42, 1.45], "Al29": [9.13, 5.27, 9.65], "Al37": [7.33, 4.46, 6.44], "Al41": [8.45, 3.58, 3.46], "O54": [7.44, 4.66, 4.56], "O56": [7.13, 1.57, 9.09], "O57": [8.77, 4.07, 8.18], "O62": [2.08, 6.57, 9.11], "O66": [9.93, 6.5, 8.57], "O77": [0.33, 0.78, 0.19], "O90": [8.52, 4.25, 1.79], "O91": [10.05, 3.76, 10.27], "O92": [-0.21, 5.93, 0.69], "O97": [9.04, 5.26, 6.3], "O98": [10.07, 4.45, 3.82], "O100": [0.21, 3.96, 7.2], "O102": [-0.12, 6.89, 5.89], "O103": [9.28, 7.21, 3.52], "O105": [5.96, 3.64, 7.46], "O109": [1.8, 3.68, 4.82], "B111": [-1.04, 4.38, 7.3]}}, {"charge": "+2", "unpaired_electrons": 1, "carriers": "on or beside the defect", "formation_energy_in_r2scan_ev": -2.49, "correction_included_in_hse06_ev": 1.02, "bonds_of_the_added_B": "O at 1.30, O at 1.39 Å", "atoms_with_most_spin": [{"atom": "B111", "spin": 0.61}], "other_minima": [{"uncorrected_energy_over_this_in_hse06_ev": 0.15, "unpaired_electrons": 1}], "unpaired_electrons_tried_in_either_method": [1], "starts": {"HSE06": 2, "r²SCAN": 24}, "largest_force_ev_per_angstrom": 0.02, "relaxed_positions_of_atoms_that_moved_over_0.15_angstrom": {"Al14": [9.59, 7.44, 7.18], "Al17": [10.52, 10.34, 8.81], "Al18": [9.47, 5.78, 4.79], "Al37": [7.45, 4.4, 6.79], "Al41": [8.56, 3.59, 3.45], "O54": [7.7, 4.83, 4.56], "O77": [0.33, 0.86, 0.19], "O90": [8.62, 4.3, 1.81], "O97": [9.18, 5.12, 6.5], "O98": [10.16, 4.4, 3.95], "O100": [0.67, 4.22, 6.91], "O102": [-0.2, 6.87, 5.89], "O103": [9.27, 7.18, 3.52], "B111": [-0.53, 4.5, 7.32]}}, {"charge": "+1", "unpaired_electrons": 0, "carriers": "on or beside the defect", "lowest_of_the_charges_tried_at_fermi_levels": "above 4.00 eV", "formation_energy_in_r2scan_ev": 0.06, "correction_included_in_hse06_ev": 0.3, "bonds_of_the_added_B": "O at 1.21, Al at 2.06 Å", "other_minima": [{"uncorrected_energy_over_this_in_hse06_ev": 0.06, "unpaired_electrons": 0}], "unpaired_electrons_tried_in_either_method": [0, 2], "starts": {"HSE06": 2, "r²SCAN": 29}, "largest_force_ev_per_angstrom": 0.021, "relaxed_positions_of_atoms_that_moved_over_0.15_angstrom": {"Al6": [1.58, 2.8, 6.2], "Al18": [9.41, 5.73, 4.81], "Al37": [7.49, 4.48, 6.84], "Al41": [8.57, 3.56, 3.43], "O54": [7.68, 4.79, 4.41], "O62": [2.16, 6.88, 9.15], "O66": [9.65, 6.69, 8.75], "O77": [0.26, 0.85, 0.31], "O90": [8.64, 4.29, 1.79], "O91": [10.07, 3.88, 10.16], "O92": [0.13, 6.07, 0.87], "O97": [8.86, 5.51, 6.46], "O98": [10.14, 4.3, 4.07], "O100": [0.73, 5.07, 8.31], "O102": [-0.19, 6.83, 5.81], "O103": [9.26, 7.13, 3.48], "B111": [0.79, 4.27, 7.4]}}]}